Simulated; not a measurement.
{"formula": "Ca3Pt2Ag", "space_group": "P4/mmm", "property": "Bader charges", "method": {"name": "r²SCAN, with Bader's analysis of the density", "program": "our DFT code", "known_error": "In our tests on over 100 crystals, our DFT code's and VASP's mean charges of an element differed by 0.01 e in the median, and by about 0.3 e at most, in perchlorates, where our DFT code's match a calculation with all the electrons."}, "notes": ["A Bader charge is not an oxidation state: in a salt it's usually smaller, and in an alloy it also counts how the atoms share the space.", "Our own script averages the atoms' charges, and gives any maximum of the density on a bond between two like atoms of a non-metal or metalloid to those atoms.", "Electrons between the atoms, as in an electride, count as an atom's unless the density has a maximum there.", "The values leave out spin–orbit coupling."], "values": {"mean_charges_e": {"Ca": 1.36, "Pt": -1.53, "Ag": -1.02}, "mean_basin_volumes_Å3": {"Ca": 13.3, "Pt": 30.8, "Ag": 31.6}}, "structure": {"cell": {"a": 3.527, "c": 10.705}, "sites": [["Ca", "1a", 0, 0, 0], ["Ca", "2g", 0, 0, 0.3139], ["Pt", "2h", 0.5, 0.5, 0.161], ["Ag", "1d", 0.5, 0.5, 0.5]], "relaxed_in": "r²SCAN", "starting_structure": "a calculated one from the Alexandria database"}, "ground_state": {"method": "r²SCAN", "program": "our DFT code", "energy_above_hull_meV_per_atom": 35, "magnetic_order": "none"}, "run_times": {"this_property": ["Our DFT code, r²SCAN single point with Bader charges (6 atoms, 726 k-points): 14 s on 4 vCPUs (AMD EPYC)."]}}